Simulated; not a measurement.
{"formula": "MgPd6In3", "space_group": "P2_1/m", "property": "Bader charges", "method": {"name": "r²SCAN, with Bader's analysis of the density", "program": "our DFT code", "known_error": "In our tests on over 100 crystals, our DFT code's and VASP's mean charges of an element differed by 0.01 e in the median, and by about 0.3 e at most, in perchlorates, where our DFT code's match a calculation with all the electrons."}, "notes": ["Sites are numbered by element in the order of the structure's list, and are given only where an element's atoms differ by 0.05 e or more.", "A Bader charge is not an oxidation state: in a salt it's usually smaller, and in an alloy it also counts how the atoms share the space.", "Our own script averages the atoms' charges, and gives any maximum of the density on a bond between two like atoms of a non-metal or metalloid to those atoms.", "Electrons between the atoms, as in an electride, count as an atom's unless the density has a maximum there."], "structure": {"cell": {"a": 7.617, "b": 4.679, "c": 9.966, "beta": 111.46}, "sites": [["Mg", "2e", 0.0494, 0.25, 0.4108], ["Pd", "2e", 0.1471, 0.25, 0.7044], ["Pd", "2e", 0.3394, 0.25, 0.3172], ["Pd", "2e", 0.5394, 0.25, 0.9203], ["Pd", "2e", 0.7494, 0.25, 0.5077], ["Pd", "2e", 0.8462, 0.25, 0.8131], ["Pd", "2e", 0.9353, 0.25, 0.1241], ["In", "2e", 0.2178, 0.25, 0.0128], ["In", "2e", 0.4631, 0.25, 0.6177], ["In", "2e", 0.6417, 0.25, 0.2133]], "relaxed_in": "r²SCAN", "starting_structure": "a calculated one from the Alexandria database"}, "values": {"mean_charges_e": {"Mg": 1.59, "Pd": -0.6, "In": 0.66}, "charges_of_unlike_sites_e": {"Pd1": -0.81, "Pd2": -0.59, "Pd3": -0.5, "Pd4": -0.83, "Pd5": -0.29, "Pd6": -0.54, "In1": 0.74, "In2": 0.64, "In3": 0.6}, "mean_basin_volumes_Å3": {"Mg": 5.6, "Pd": 18.7, "In": 15.8}}, "ground_state": {"method": "r²SCAN", "program": "our DFT code", "energy_above_hull_meV_per_atom": 44, "magnetic_order": "none"}, "run_times": {"this_property": ["Our DFT code, r²SCAN single point with Bader charges (20 atoms, 270 k-points): 47 s on 16 vCPUs (Intel Xeon)."]}}